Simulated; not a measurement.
{"molecule": "IrBr", "what": "The cross section and rate for the ionisation of iridium monobromide by electrons, with its polarisability, in the gas", "formula": "BrIr", "about": "Each species is calculated as one molecule in vacuum, in its lowest form found. Molecules are chosen to fill series, and some have never been made.", "series": ["The ions of MBr, in the gas", "The ions of IrX, in the gas", "The ions of IrOₙBr, in the gas", "The ions of IrClₙBr, in the gas", "The ions of IrBrₙ, in the gas", "The ions of IrBr(CO)ₙ, in the gas"], "method": {"structure": "The lowest form found of the neutral, a triplet, from starts that the learned potential OrbMol-v2 proposed. It was relaxed in ωB97X-D3(BJ), in PySCF.", "cross_section": "The binary-encounter-Bethe (BEB) model of Kim and Rudd (Phys. Rev. A 50, 3954), a formula with no fitted constant, on the binding and kinetic energies of Hartree–Fock orbitals from PySCF 2.15.1. Those are in def2-TZVP. The level with the largest share (83%) of the orbital that ωB97X-D3(BJ)'s ion lacks is moved to ωB97M-V's vertical ionisation energy, as is any that lies above that, and the others keep Hartree–Fock's energies, which are often too deep. The rates depend strongly on those levels, so they're rougher than the peak. It's the total over all the ions that a collision gives, but leaves out excitation followed by autoionisation. Orbitals of like energies are listed together. Atoms beyond Ne have that basis uncontracted, and SBKJC core potentials, after Huo and Kim (Chem. Phys. Lett. 319, 576). Ionisation from those cores is left out.", "on_G₀W₀'s_levels": "The same sum, on ωB97X-D3(BJ)'s orbitals in that basis, with their binding energies from PySCF's G₀W₀ (density-fitted, by analytic continuation), and with no level moved. Each estimates a band of the photoelectron spectrum, without spin–orbit coupling, though beyond about 20 eV a real band often breaks up into satellites. Levels that DFT puts deeper than 40 eV only keep DFT's energies, and are marked so. A level's make-up is Löwdin's, in the free atoms' orbitals. Each spin has levels of its own, which only roughly stand for the ion's multiplets.", "dipole_and_polarisability": "ωB97M-V without its VV10 term, in PySCF, with all electrons in x2c-TZVPPall and diffuse functions. The polarisability is the electronic part alone, from the dipole in small static fields."}, "checks_against_measurements": ["On 1 measured peak cross section of a transition metal's compound, BEB on Hartree–Fock's levels is off by 0.30 Å² (2.0%), but that is too few to judge. BEB on G₀W₀'s levels is off by 9.7%.", "The rates, and the cross sections away from the peak, aren't checked.", "On 23 measured first photoelectron bands of transition metals' compounds (mostly closed shells), G₀W₀ is off by a mean of 0.25 eV (2.6%) and at most 0.7 eV, which passes the limit of 5% that was set beforehand. Their deeper levels aren't checked.", "On 16 measured polarisabilities (of hydrides, halides, three metallocenes and OsO4), ωB97M-V is off by a mean of 0.31 Å³ (3.6%), which passes the limit of 6% that was set beforehand, as do its trends. It had no case like this one, so this counts as unchecked."], "vertical_ionisation_energy_eV": {"ωB97M-V": 8.92, "PBE0-D3(BJ)": 8.79, "r²SCAN-D4": 8.85, "B2GP-PLYP-D3(BJ)": 8.88, "CCSD(T)": 8.75}, "Hartree–Fock_orbitals_[binding_eV,kinetic_eV,electrons]": [[9.0, 36.7, 1, "moved to the ionisation energy"], [9.8, 39.0, 2], [10.1, 30.5, 3], [11.9, 36.2, 2], [12.3, 57.0, 2], [13.2, 29.9, 1], [13.7, 37.1, 1], [13.7, 50.1, 2], [27.1, 14.2, 2], [64.5, 60.5, 3], [68.4, 59.7, 3], [112.3, 45.9, 1], [115.1, 45.2, 1]], "BEB_cross_section_Å²": {"10 eV": 0.109, "12 eV": 0.933, "15 eV": 2.64, "20 eV": 5.17, "30 eV": 8.1, "50 eV": 10.1, "70 eV": 10.4, "100 eV": 9.88, "200 eV": 7.7, "500 eV": 4.48, "1000 eV": 2.7}, "its_peak": {"eV": 66, "Å²": 10.4}, "BEB_rate_coefficient_for_Maxwellian_electrons_m³_per_s": {"kT = 2 eV": {"value": 4.7e-16, "with_the_methods'_highest_and_lowest_ionisation_energies": [4.7e-16, 4.8e-16]}, "kT = 3 eV": {"value": 3.4e-15, "with_the_methods'_highest_and_lowest_ionisation_energies": [3.4e-15, 3.4e-15]}, "kT = 5 eV": {"value": 1.9e-14, "with_the_methods'_highest_and_lowest_ionisation_energies": [1.9e-14, 1.9e-14]}, "kT = 10 eV": {"value": 8.6e-14, "with_the_methods'_highest_and_lowest_ionisation_energies": [8.6e-14, 8.7e-14]}}, "on_G₀W₀'s_levels": {"G₀W₀_levels_[binding_eV,kinetic_eV,electrons,make-up]": [[8.6, 36.9, 1, "52% Ir 5d, 38% Ir 6s"], [8.9, 47.0, 2, "70% Ir 5d, 30% Br 4p"], [9.4, 38.9, 2, "57% Br 4p, 42% Ir 5d"], [9.6, 36.4, 1, "47% Ir 5d, 38% Ir 6s"], [10.4, 56.0, 2, "94% Ir 5d"], [11.1, 28.4, 2, "64% Br 4p, 36% Ir 5d"], [12.0, 39.6, 2, "63% Ir 5d, 37% Br 4p"], [12.5, 28.6, 1, "66% Br 4p, 26% Ir 5d"], [12.9, 31.7, 1, "58% Br 4p, 34% Ir 5d"], [23.6, 14.5, 2, "93% Br 4s"], [58.8, 60.8, 3, "100% Ir 5p", "DFT's"], [60.4, 60.5, 3, "100% Ir 5p", "DFT's"], [102.8, 46.7, 2, "100% Ir 5s", "DFT's"]], "BEB_cross_section_Å²": {"10 eV": 0.383, "12 eV": 1.49, "15 eV": 3.63, "20 eV": 6.44, "30 eV": 9.64, "50 eV": 11.7, "70 eV": 11.9, "100 eV": 11.3, "200 eV": 8.69, "500 eV": 5.01, "1000 eV": 3.01}, "its_peak": {"eV": 64, "Å²": 11.9}, "BEB_rate_coefficient_for_Maxwellian_electrons_m³_per_s": {"kT = 2 eV": 7.2e-16, "kT = 3 eV": 4.7e-15, "kT = 5 eV": 2.5e-14, "kT = 10 eV": 1.1e-13}, "agreement": "Its first level, at 8.61 eV, is 4% below ωB97M-V's vertical ionisation energy without its spin–orbit shift. Its peak is 15% above that on Hartree–Fock's levels, and its rate at kT = 3 eV is 41% above theirs."}, "in_ωB97M-V": {"dipole_moment_D": 3.26, "mean_polarisability_Å³": 9.34}, "atoms_in_ωB97X-D3(BJ)_Å": "Ir 0.000 0.000 0.000; Br -2.257 0.071 -0.481", "run_times": ["ωB97X-D3(BJ) relaxations of a neutral species, with its vibrations, and its single points in four functionals and with spin–orbit coupling, and its ions at that structure, its Hartree–Fock orbitals and its dipole in small fields, in PySCF (2 atoms): 751 s on 4 vCPUs (AMD EPYC).", "ωB97X-D3(BJ) single points of a neutral and its cation, with the neutral's Hartree–Fock orbitals and G0W0 levels, in PySCF (2 atoms): 47 s on 4 vCPUs (AMD EPYC)."]}